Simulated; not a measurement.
{"formula": "SrNb2O4", "space_group": "Pbcm", "property": "point defect", "of": {"defect": "Cl on O's site", "site": ["O", "4d", 0.4876, 0.6461, 0.25]}, "method": {"name": "r²SCAN supercell at one k-point, searched from several starting structures in PBEsol, corrected for its size, and set against HSE06's band edges", "program": "VASP 6.6.1, with our DFT code for the band edges and the permittivity, and pydefect 0.10.1 for the correction", "known_error": "Twenty donors' levels were 0.15 eV from measured ones on average, but the seven deeper than 0.1 eV were 0.4 off and the worst 1.4, and localised holes were up to 0.8 eV too deep; formation energies were 0.5 eV off for Schottky and Frenkel pairs, nearly all in halides, and a like calculation of neutral oxygen vacancies was 0.8 eV off."}, "notes": ["A charge more negative than −1 would be unusual for this defect, and isn't counted. Its last electrons may be trapped on the host's atoms beside it. Whether a charge more negative than −1 is stable isn't known, since that turns on an energy that this method can't give.", "Cl₂ and O₂ are taken as no richer than at 1000 K and 1 bar, and all else is at 0 K.", "The remaining notes are on the crystal's structure and ground state.", "The gap in r²SCAN is typically 20 to 30% too narrow, by our tests."], "caution": "Some of these results are doubtful; see the notes after them.", "values": {"host_band_gap_eV": 1.89, "stable_charges": [1, 0, -1], "further_charges_may_be_stable": true, "transition_levels": [{"charges": "+1/0", "above_valence_band_eV": null, "below_conduction_band_eV": null}, {"charges": "0/-1", "above_valence_band_eV": 0.88, "below_conduction_band_eV": 1.01, "kind": "hole localised at the defect"}], "formation_energy_with_fermi_level_at_valence_band_top_eV": {"+1": 2.13, "0": 2.65, "-1": 3.53}, "formation_energy_with_fermi_level_in_mid_gap_eV": 2.59, "growth_for_these_energies": {"favours_the_defect": "most", "chemical_potentials_from_elements_at_0_K_eV": {"Cl": -2.8, "O": -4.2}, "in_equilibrium_with": ["solid SrCl₂ from the Materials Project", "solid SrNb₇O₉ (structure by analogy)"]}, "unpaired_electrons": {"+1": 0, "0": 1, "-1": 0}}, "structure": {"cell": {"a": 5.092, "b": 12.537, "c": 5.879}, "sites": [["Sr", "4d", 0.1987, 0.0036, 0.25], ["Nb", "4c", 0.3454, 0.25, 0], ["Nb", "4d", 0.1572, 0.7472, 0.25], ["O", "4d", 0.4876, 0.6461, 0.25], ["O", "4d", 0.4886, 0.8507, 0.25], ["O", "8e", 0.0093, 0.1445, 0.5044]], "relaxed_in": "r²SCAN", "starting_structure": "a calculated one from the Materials Project"}, "ground_state": {"method": "r²SCAN", "program": "our DFT code", "energy_above_hull_meV_per_atom": 0, "magnetic_order": "none"}, "notes_on_the_results": {"notes": ["Charges from +1 to −3 were calculated, in a supercell of 112 atoms whose images lie 11.8 Å apart. There, at one mean-value k-point, away from Γ, VASP relaxed 19 defect structures with PBEsol, and then, with r²SCAN, the best at each charge that the defect held. A relaxation stops, often at its first step in the second functional, once it is predicted to gain under 4 meV more in the first or 8 meV in the second, and that gain is counted. One that runs out of steps may have up to 50 meV left. The size correction (after Kumagai and Oba) uses a static permittivity of 8.0 to 14.1 by axis. Of three sites it is on the one that is lowest at a charge of +1, by 0.05 and 0.45 eV in PBEsol. Its other charges were started only there, and on another site its levels may differ.", "Aligned by the mean electrostatic potential, HSE06's valence-band top lies 0.28 eV below r²SCAN's, and its conduction-band bottom 0.30 eV above r²SCAN's, whose gap is 1.31 eV with the supercell's settings. Unless it is said below, a deep level stays put while those edges move, so its depth changes by that edge's shift.", "The level (+1/0) isn't settled, since if the localised hole comes out too deep, it comes out too near the valence band. The crossing (+1/−1) doesn't depend on that, and lies 0.70 eV above the valence-band top. At the level (0/−1) the hole is localised on a bonded pair of Nb that were 2.88 Å apart. Its energy is taken from the orbital that it empties, in the distorted cell with that orbital filled, since r²SCAN would spread it out, and moves with the valence-band top from r²SCAN to HSE06. In our tests holes that spread this far over their neighbours came out 0.2 to 0.3 eV too deep in a cell of the usual size.", "At a charge of +1, it has 3 Nb at 2.46 to 2.64 Å, 1 Sr at 2.66 Å and 2 O at 2.88 Å, where O had 3 Nb at 2.11 to 2.14 Å, 1 Sr at 2.40 Å and 3 O at 2.57 to 2.94 Å (of which 1 O is now 3.14 Å away), and lies 0.6 Å off the site. At a charge of −1, it has 4 Sr at 2.66 to 3.00 Å, 5 O at 2.66 to 3.18 Å and 1 Nb at 2.68 Å, where O had 3 Nb at 2.11 to 2.14 Å, 1 Sr at 2.40 Å and 1 O at 2.57 Å (of which 2 Nb are now 3.48 Å away and 1 O is now 4.02 Å away), and lies 1.6 Å off the site. At a charge of −2, with one unpaired electron and 78% of the atoms' spin on three Nb, it has 4 Sr at 2.64 to 2.99 Å, 5 O at 2.64 to 3.15 Å and 1 Nb at 2.66 Å, where O had 3 Nb at 2.11 to 2.14 Å, 1 Sr at 2.40 Å and 1 O at 2.57 Å (of which 2 Nb are now 3.54 Å away and 1 O is now 4.07 Å away), and lies 1.6 Å off the site. At a charge of 0 the defect has the localised hole. It is shared by two Nb that were already bonded, and hold 26% of its orbital each. Their bond lengthens from 2.88 to 2.94 Å. The first Nb's 5 bonds to O, of 2.10 to 2.19 Å, change by between −0.02 and +0.01 Å. Farther out, one Cl at 3.49 Å moves most, by 0.24 Å inwards.", "The following capture's numbers are only for information, and aren't settled, since the carrier is loosely trapped, and in GaN such a one's emission came out 0.8 eV too low. At a charge of 0 the defect can capture an electron from the conduction-band bottom, which frees 1.01 eV. The atoms then move, by 2.3 amu^½ Å in mass-weighted distance, and give 0.30 eV to phonons, so the emission peaks at 0.71 eV. Of that relaxation, 0.07 eV is the correction for the cell's size, mostly for the ions' polarisation beyond it. The motion and its forces are only those within the cell. By the forces that set off that motion, the phonons' mean energy is 38 meV, and so the Huang–Rhys factor is 7.9. That makes the band 0.25 eV wide at half its height in the cold, and 0.32 eV at 300 K. The two states' parabolas cross 0.43 eV up, which is the classical barrier to capture without light. Any error in HSE06's gap passes into these energies.", "These numbers aren't settled, and are only for information. With the Fermi level at the valence-band top, the formation energy came out at 5.36 eV at a charge of −2 and 8.14 eV at −3. Counted from the valence-band top, the runs put the level (+1/0) at 0.52 eV and the level (−1/−2) at 1.83 eV.", "The charge 0 is stable by only 0.18 eV, which is within this method's error, so it may not be stable at all. Only the nearest neighbours are listed, so longer bonds may be left out."]}, "run_times": {"this_property": ["Our DFT code, r²SCAN single point (28 atoms, 24 k-points): 16 s on 4 vCPUs (Intel Xeon 6975P-C).", "Our DFT code, HSE06 single point with band energies (28 atoms, 64 k-points, bands at 3 k-points): 2.8 min on 32 vCPUs (AMD EPYC).", "Our DFT code, r²SCAN single point with band energies (28 atoms, 64 k-points, bands at 4 k-points): 27 s on 4 vCPUs (AMD EPYC).", "Our DFT code, r²SCAN DFPT Γ-point phonons, permittivity and Born charges with their ground state (28 atoms, 48 k-points, further k-points of its own for the field's response): 2.4 min on 16 vCPUs (AMD EPYC).", "pydefect, finite-size charge corrections, 44 runs: 2 to 4 s each on 4 vCPUs, summing to 2.0 min.", "Its runs, timed or not, include those on the perfect crystal, and any on an element, but not those behind its hull of competing phases."]}}